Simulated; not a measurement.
{"formula": "CaNb2O6", "space_group": "C2/m", "property": "effective masses", "method": {"name": "r²SCAN without spin–orbit coupling or phonons, as the bare bands' conductivity masses, averaged over each edge's carriers at 300 K", "program": "The DFT code and BoltzTraP2 26.3.1", "known_error": "In our tests against HSE06 with spin–orbit coupling, r²SCAN's mean masses were 8% off for the electrons of 12 semiconductors and 13% off for the holes of nine, which were mostly too light."}, "notes": ["A carrier's mass is the harmonic mean over directions.", "The distance to the next band is the least at one k-point, among the states within 0.1 eV of the edge.", "Coordinates of k are in the reciprocal axes of the conventional cell.", "The remaining notes are on the crystal's structure and ground state.", "In a wide-gap oxide of Ti, V, Nb, Ta, Mo or W, the gap in r²SCAN is typically 0 to 15% below the measured edge of absorption, by our tests."], "caution": "The crystal's structure or ground state is in some doubt; see the notes after the results.", "structure": {"cell": {"a": 9.989, "b": 3.816, "c": 7.229, "beta": 115.85}, "sites": [["Ca", "2a", 0, 0, 0], ["Nb", "4i", 0.18, 0, 0.6304], ["O", "4i", 0.0182, 0, 0.6888], ["O", "4i", 0.2993, 0, 0.432], ["O", "4i", 0.3377, 0, 0.8803]], "relaxed_in": "r²SCAN", "starting_structure": "a guess, made by putting other elements into another crystal's structure, and relaxing or resizing it with learned potentials"}, "values": {"electron_mass_mₑ": 1.3, "electron_masses_by_direction_mₑ": {"along b": 0.63, "at 3° from the normal to the bc plane": 1.9, "at 3° from c": 6.4}, "electron_density_of_states_mass_mₑ": 1.9, "effective_density_of_conduction_states_at_300_K_per_cm3": 6.4e+19, "conduction_bottom_at": "zone-boundary point k = (1, 0, 0)", "distance_to_the_next_conduction_band_eV": 0.4, "hole_mass_mₑ": 1.8, "hole_masses_by_direction_mₑ": {"at 7° from the normal to the bc plane": 1.0, "at 7° from c": 1.8, "along b": 20}, "hole_density_of_states_mass_mₑ": 3.5, "effective_density_of_valence_states_at_300_K_per_cm3": 1.6e+20, "valence_top_at": "zone-boundary point k = (1, 0, 0)", "distance_to_the_next_valence_band_eV": 0.07}, "ground_state": {"method": "r²SCAN", "program": "dft", "energy_above_hull_meV_per_atom": 16, "magnetic_order": "none"}, "notes_on_the_results": {"notes": ["The remaining notes are on the crystal's structure and ground state.", "The crystal's relaxation moved far from the starting structure.", "The crystal lies 16 meV per atom above another structure of this formula, a measured one (COD 9000191) in space group Pbcn."]}, "run_times": {"this_property": ["r²SCAN single point with band energies, 2 runs (9 atoms, 72 k-points): 6 s (bands at 1 k-point) and 13 s (bands at 128 k-points) on 4 vCPUs (AMD EPYC).", "r²SCAN single point with band energies, 4 runs (9 atoms, 72 k-points): from 8 s (bands at 320 k-points) to 11 s (bands at 282 k-points) on 16 vCPUs (AMD EPYC), summing to 37 s.", "BoltzTraP2, band interpolation and Boltzmann transport (9 atoms, 6 bands, 636 irreducible k-points): 10 s on 4 vCPUs (Intel Xeon).", "Together these used 12 vCPU-minutes."]}}